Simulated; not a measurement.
{"reaction": "[Mg(NHMe)2]2 → 2 Mg(NHMe)2", "what": "Splitting the dimer of bis(methylamido)magnesium, in the gas", "ligands": {"NHMe": "methylamido"}, "about": "Each species is calculated as one uncharged molecule in vacuum, in its lowest form found, whatever its form in a real solid, liquid or vapour. Molecules are chosen to fill series, and some have never been made.", "series": ["Splitting the dimer of MgZ2, in the gas"], "method": {"program": "The DFT code, in Gaussian basis sets, with all electrons and scalar relativity (X2C).", "structures": "Shapes, conformers and spins were searched with the learned potential OrbMol-v2. The lowest few of each spin were then relaxed in PBE0-D3(BJ), which also gave the harmonic vibrations. That used x2c-TZVPPall on C and H, and the energies' basis on other atoms.", "energies": "Single points on those structures, each with a search for lower electronic states, in x2c-TZVPPall (quadruple zeta from K on) with added diffuse functions, and with no counterpoise correction. Open shells are unrestricted, and so is a singlet where that lowers it. Each species has the spin that is lowest in ωB97M-V, which is the main method. ωB97M(2) is a double hybrid.", "CCSD(T)": "On restricted Hartree–Fock orbitals, in x2c-TZVPPall, plus MP2's change on going to x2c-QZVPPall with added diffuse functions. Hf to Hg instead have cc-pwCVTZ-PP and cc-pwCVQZ-PP, with core potentials. The valence is correlated, with any shells just under it, and the rest is frozen. It isn't extrapolated to a complete basis.", "thermal_terms": "An ideal gas at 1 bar, of rigid rotors with PBE0-D3(BJ)'s unscaled harmonic vibrations. The entropy of modes under about 100 cm⁻¹ is damped by Grimme's formula. Only one conformer counts, so entropies and free energies of floppy molecules are rough. All the methods share these terms, and the spin–orbit shift.", "charges_and_bond_orders": "Intrinsic charges and spin populations come from the DFT code's own form of intrinsic atomic orbitals, and bond orders are Wiberg–Mayer indices in similar orbitals.", "spin_orbit_coupling": "Only degenerate radicals' first-order lowering is counted, from their PBE0 orbitals, or for a free atom from the DFT code's built-in PBE atom."}, "check_against_measurements": "This reaction counts as unchecked, as the check had too few cases like it. On 20 measured enthalpies of splitting dimers (halides of Li, Na, K, Al, Ga, In, Sn and Fe, and Al2Me6), ωB97M-V is off by a mean of 5 kJ/mol (3.1%), and passes the marks that were set beforehand.", "check_of_the_search": "Of 139 random reactions that were searched again, with 2.5 times the effort and other random starts, 0 of 263 species and 2 of 32 saddles came out over 4 kJ/mol lower. The largest fall in a barrier was 41 kJ/mol (13%). The reaction enthalpies moved by a mean of 0.1 kJ/mol (0.04%). That leaves out 1 whose repeat hadn't ended.", "products_less_reactants": {"enthalpy_at_298_K_kJ_per_mol": {"ωB97M-V": 251.6, "PBE0-D3(BJ)": 259.2, "r²SCAN-D4": 258.6, "ωB97M(2)": 254.5, "CCSD(T)": 260.2}, "agreement": "The 5 values agree on its sign. They span 9 kJ/mol, or 3% of ωB97M-V's.", "its_parts_kJ_per_mol": {"ωB97M-V electronic energy": 259.1, "spin–orbit shift": 0.0, "PBE0-D3(BJ) zero-point energy": -9.3, "heating to 298 K": 1.8}, "PBE0-D3(BJ)_entropy_at_298_K_J_per_mol_K": 194, "ωB97M-V_Gibbs_energy_at_1_bar_kJ_per_mol": {"298 K": 194, "500 K": 153, "700 K": 113}, "D3(BJ)_dispersion's_part_of_PBE0's_value_kJ_per_mol": 19.4}, "ceilings_on_the_rate": {"method": "A rough ceiling, as no path was searched: the equilibrium constant, times the rate at which the two products would rejoin if every collision of hard spheres 5 Å across did so, and at most kT/h. A barrier to rejoining, a change of spin or the need to line up makes the real rate lower, perhaps by powers of ten. It's the forward rate alone, in the high-pressure limit, so a small molecule at a reactor's pressure can be far slower, and a surface far faster. The rates aren't checked against measurements, and an error of 10 kJ/mol changes one 8-fold at 300 °C. The methods share their entropies, whose error can be tenfold too, and isn't in the spread.", "200 °C": {"log10_of_the_rate_per_s": {"ωB97M-V": -8.0, "PBE0-D3(BJ)": -8.9, "r²SCAN-D4": -8.8, "ωB97M(2)": -8.4, "CCSD(T)": -9.0}, "spread_across_methods_in_powers_of_ten": 0.9, "in_ωB97M-V": {"set_by": "the products' parting", "ΔH_kJ_per_mol": 250, "log10_of_the_prefactor_of_exp(−ΔH/RT)_per_s": 19.5}}, "300 °C": {"log10_of_the_rate_per_s": {"ωB97M-V": -3.2, "PBE0-D3(BJ)": -3.9, "r²SCAN-D4": -3.8, "ωB97M(2)": -3.5, "CCSD(T)": -4.0}, "spread_across_methods_in_powers_of_ten": 0.8, "in_ωB97M-V": {"set_by": "the products' parting", "ΔH_kJ_per_mol": 248, "log10_of_the_prefactor_of_exp(−ΔH/RT)_per_s": 19.4}}, "400 °C": {"log10_of_the_rate_per_s": {"ωB97M-V": 0.2, "PBE0-D3(BJ)": -0.4, "r²SCAN-D4": -0.4, "ωB97M(2)": 0.0, "CCSD(T)": -0.5}, "spread_across_methods_in_powers_of_ten": 0.7, "in_ωB97M-V": {"set_by": "the products' parting", "ΔH_kJ_per_mol": 247, "log10_of_the_prefactor_of_exp(−ΔH/RT)_per_s": 19.3}}}, "species": [{"species": "[Mg(NHMe)2]2", "name": "bis(methylamido)magnesium dimer", "formula": "C4H16Mg2N4", "spin": "singlet", "starts_relaxed": {"by the learned potential": 72, "by DFT, until clearly higher": 4}, "in_PBE0-D3(BJ)": {"bonds_to_the_centre": [{"ligand": "NHMe", "count": 2, "binds": "bridging", "distances_Å": {"Mg–N": [2.068, 2.072]}, "sum_of_those_bonds'_orders": 0.45, "ligand's_intrinsic_charge_e": -0.76}, {"ligand": "NHMe", "count": 2, "distances_Å": {"Mg–N": 1.904}, "bond_order": 0.41, "relaxed_force_constant_N_per_m": 253, "ligand's_intrinsic_charge_e": -0.82}], "angles_degrees": {"N–Mg–N": [92, 132, 137]}, "distance_between_the_centres_Å": 2.885, "bond_order_between_the_centres": 0.0, "centre's_charge_e": {"intrinsic": 1.57, "Bader": 1.69}, "dipole_moment_D": 0.8, "highest_filled_level_eV": -5.26, "orbital_gap_eV": 4.4, "zero_point_energy_kJ_per_mol": 566.3, "entropy_at_298_K_J_per_mol_K": 551, "strongest_harmonic_infrared_bands_[cm⁻¹,km/mol]": [[488, 154], [641, 177], [702, 298], [1130, 211], [2954, 365]], "atoms_Å": "Mg 0.000 0.000 0.000; C -0.892 -1.908 2.184; N -1.026 -0.521 1.723; H -1.128 -2.599 1.369; H -1.572 -2.153 3.008; H 0.124 -2.152 2.514; H -0.795 0.078 2.509; C 2.900 -0.763 0.297; N 1.824 -0.217 -0.498; H 2.529 -1.059 1.286; H 3.719 -0.052 0.481; H 3.357 -1.664 -0.138; H 2.175 0.052 -1.406; Mg -2.778 0.039 0.778; C -2.126 0.053 -2.190; N -1.740 0.655 -0.908; H -3.137 0.332 -2.505; H -2.115 -1.039 -2.110; H -1.444 0.312 -3.007; H -1.763 1.662 -1.033; C -5.743 0.345 0.325; N -4.640 -0.065 1.162; H -5.371 0.750 -0.623; H -6.364 1.137 0.770; H -6.424 -0.477 0.058; H -4.992 -0.438 2.032"}}, {"species": "Mg(NHMe)2", "name": "bis(methylamido)magnesium", "formula": "C2H8MgN2", "spin": "singlet", "starts_relaxed": {"by the learned potential": 32, "by DFT, until clearly higher": 1}, "in_PBE0-D3(BJ)": {"bonds_to_the_centre": [{"ligand": "NHMe", "count": 2, "distances_Å": {"Mg–N": 1.89}, "bond_order": 0.42, "relaxed_force_constant_N_per_m": 271, "ligand's_intrinsic_charge_e": -0.81}], "angles_degrees": {"N–Mg–N": [179]}, "centre's_charge_e": {"intrinsic": 1.62, "Bader": 1.69}, "dipole_moment_D": 0.47, "highest_filled_level_eV": -5.69, "orbital_gap_eV": 4.79, "zero_point_energy_kJ_per_mol": 278.5, "entropy_at_298_K_J_per_mol_K": 373, "strongest_harmonic_infrared_bands_[cm⁻¹,km/mol]": [[739, 108], [1137, 216], [2969, 291], [3001, 105], [3057, 89]], "atoms_Å": "Mg 0.000 0.000 0.000; C -1.489 -2.466 0.914; N -1.412 -1.250 0.134; H -2.305 -2.459 1.651; H -0.566 -2.617 1.485; H -1.619 -3.369 0.301; H -2.271 -1.122 -0.381; C 1.708 2.386 0.728; N 1.417 1.247 -0.116; H 1.700 3.341 0.186; H 2.681 2.313 1.235; H 0.959 2.479 1.521; H 2.114 1.175 -0.842"}}], "notes_on_the_results": {"remarks": ["The dimer is bridged by 2 NHMe."]}, "run_times": ["search over shapes, conformers and spins, with the learned potential OrbMol-v2, 2 runs (13 to 26 atoms): 56 to 401 s each on 4 vCPUs (AMD EPYC).", "PBE0-D3(BJ) relaxations and vibrations, in the DFT code (26 atoms): 551 s on 8 vCPUs (AMD EPYC).", "single points in four functionals, with PBE0's charges and bond orders, in the DFT code (26 atoms): 179 s on 8 vCPUs (AMD EPYC).", "PBE0-D3(BJ) relaxations and vibrations, in the DFT code (13 atoms): 65 s on 4 vCPUs (AMD EPYC).", "single points in four functionals, with PBE0's charges and bond orders, in the DFT code (13 atoms): 64 s on 4 vCPUs (AMD EPYC).", "CCSD(T) in a triple-zeta basis, and MP2 in a quadruple-zeta one, in the DFT code (26 atoms): 27 s on one H200.", "CCSD(T) in a triple-zeta basis, and MP2 in a quadruple-zeta one, in the DFT code (13 atoms): 40 s on 16 vCPUs (AMD EPYC)."]}